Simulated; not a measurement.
{"step": "Al(Me-amd)(C2H5)* → Al(Me-amd)* + C2H5*", "abbreviations": {"Me-amd": "N,N'-dimethylacetamidinate, C4H9N2"}, "face": "NiAl(110)", "about": "Part of a network of reactions for the thermal atomic layer deposition of NiAl on itself. The slab was cut from the crystal at rev-vdW-DF2's lattice (a = 2.881 Å), and is 6.2 Å thick, with its lowest 50% of atoms held and Al and Ni outermost. In rev-vdW-DF2 it had the lowest surface energy of 8 endings of 5 low-index faces that aren't polar, each in its smallest cell, at chemical potentials midway between those of the film's equilibria with its two neighbouring solids. In rev-vdW-DF2's tests of this slab with Cl, CO and an adatom, a finer k-mesh than the energies' moved an energy of adsorption by up to 0.02 eV (1.2%), a wider cell (where the site was the same) by 0.01 eV (1.1%), and more held layers by 0.04 eV (2.9%), where the percentages are of those energies' mean size.", "method": "Plane-wave PAW DFT in our DFT code. rev-vdW-DF2 made the structures and vibrations, from starts that learned potentials proposed, and r²SCAN+rVV10, optB88-vdW and RPBE are single points on those structures. optB88-vdW is close kin to rev-vdW-DF2, so their agreement shows little, and RPBE has no dispersion, so it binds large fragments too weakly. A star marks what is adsorbed. Each fragment is alone in its cell on a clean face, where a film that grows is crowded and rough. Energies are electronic, with no zero-point energy unless they say so. The slab is Al32Ni32, with its lowest 32 atoms held, in a cell of 0.94 nm² by 25 Å, with a dipole correction. Its k-mesh is 2×2 shifted for structures and 3×3 for energies, which are extrapolated from a Gaussian smearing of 0.2 eV. Each energy had a search for lower electronic states. rev-vdW-DF2's also tested for a magnet, and the other methods have spin only where it found one. Wavenumbers are with the slab held still, so by the reduced mass the stretch of a bond to one of its atoms is too low, by up to about half where that atom is much the lighter. Reactants and products are each at their lowest found, and apart, from runs that aren't among those timed here. Atoms count as bonded within 1.22 times the sum of their covalent radii plus 0.1 Å, and hollows of different stacking aren't told apart.", "search": "The learned potential PET-MAD began 18 scans and 40 guesses with the bonds half made, and refined the lowest, which it also tried at 24 other places. Another learned potential climbed from 32 copies of the lowest tops. DFT tried 4 of the lowest paths, and a lower one may exist. Moves between sites and conformers are taken to be faster than the step. One calculator jumped between all these structures, which is the likely cause of any warning on its trajectory's energy.", "known_errors": ["Against 15 barriers of small molecules on Ru, Rh, Ir and NiAl, derived from measurements (three are those of functionals that match molecular beams, one of them RPBE), the mean absolute error was 0.41 eV (46% of the mean size) in rev-vdW-DF2, 0.50 (55%) in r²SCAN+rVV10, 0.35 (39%) in optB88-vdW and 0.16 (18%) in RPBE. On average rev-vdW-DF2 put the 7 from the gas 0.56 eV (77%) too low, the 5 splittings on the surface 0.29 eV (31%) too low and the 3 recombinations 0.28 eV (22%) too high. In rev-vdW-DF2, 29 differences between them of over 0.2 eV (0.87 on average) were 58% off, and 86% had the right sign. So rev-vdW-DF2 missed our pass mark (0.2 eV and 25%, with differences under 50% off and 85% right in sign). RPBE met it. Trends between faces are barely tested. No measured case had a halogen, a precursor or a large ligand, or was on Mo or a silicide.", "In all 26 whole reactions that were checked against tabulated enthalpies (of metal halides, carbonyls and RuO₄), all four methods put the way from the gaseous precursor to the film too far uphill, by a mean 1.6 to 1.9 eV a molecule (47% to 57% of the mean size). Their spread doesn't show this error, and how it's shared among the steps is unknown.", "A random 162 steps were searched again on PET-MAD alone, about three times as hard and from another seed. In rev-vdW-DF2 its top was over 0.1 eV lower (about 14% of a typical barrier) in 24, and that much higher in 11. Only 10 of the lower ones were converged saddles that lead to the products, and those were at most 0.5 eV lower.", "As a test of the program alone, VASP made r²SCAN+rVV10 single points on the same structures for 1099 steps of smaller fragments without spin. Its barriers differed from our DFT code's by a mean 0.004 eV (0.6% of their mean size), and by at most 0.03."], "outcome": "The top is a saddle that was converged on DFT's forces, with a negative curvature along its mode. DFT relaxations from its two sides gave the structures before and after it. Those could stop at 0.05 eV/Å, so either may be a shelf and no true minimum.", "top_above_the_reactants_eV": {"rev-vdW-DF2": 0.85, "r²SCAN+rVV10": 0.86, "optB88-vdW": 0.86, "RPBE": 0.59, "range": "0.27 eV, 34% of their mean size (0.01 eV without RPBE)"}, "reaction_energy_eV": {"rev-vdW-DF2": 0.62, "r²SCAN+rVV10": 0.61, "optB88-vdW": 0.67, "RPBE": 0.15, "range": "0.52 eV, 101% of their mean size (0.06 eV without RPBE)", "signs": "agree"}, "rates": {"about": "By transition-state theory, at kT/h over the highest in free energy of the top and the two sides, with no tunnelling, diffusion or count of equivalent paths. Where two fragments meet, a constant is per site, and is to be multiplied by both coverages. The adsorbate's atoms vibrate harmonically on a rigid slab, with imaginary modes and those under 50 cm⁻¹ raised to that, which understates the entropy of what is loosely bound.", "°C": [200, 300, 400], "forward": {"rev-vdW-DF2_zero_point_change_to_the_top_eV": -0.03, "rev-vdW-DF2_prefactor_over_the_top_at_300_°C_per_s": "1.6e+13", "log10_rate_constant_per_s": {"rev-vdW-DF2": [4.4, 6.0, 7.1], "r²SCAN+rVV10": [4.3, 5.9, 7.0], "optB88-vdW": [4.4, 5.9, 7.1], "RPBE": [7.2, 8.3, 9.1], "range": [2.9, 2.4, 2.1], "range_without_RPBE": [0.1, 0.1, 0.1]}}, "backward": {"rev-vdW-DF2_zero_point_change_to_the_top_eV": -0.01, "rev-vdW-DF2_prefactor_over_the_top_at_300_°C_per_s": "5.6e+11", "log10_rate_constant_per_s": {"rev-vdW-DF2": [9.4, 9.8, 10.1], "r²SCAN+rVV10": [9.1, 9.6, 9.9], "optB88-vdW": [9.8, 10.1, 10.4], "RPBE": [7.2, 8.0, 8.5], "range": [2.6, 2.1, 1.9], "range_without_RPBE": [0.7, 0.5, 0.5]}}}, "in_rev-vdW-DF2": {"apart": {"Al(Me-amd)(C2H5)*": "Al to 1 Al and 1 Ni; N to 1 Al", "Al(Me-amd)*": "Al to 2 Al and 2 Ni", "C2H5*": "C to 1 Al"}, "along_the_path": {"before": {"eV_against_the_top_on_the_structures_mesh": -0.81, "parting_Al1–C2_Å": 1.99, "bonded": "Al to 2 Al and 2 Ni; N to 1 Al"}, "top": {"eV_against_the_top_on_the_structures_mesh": 0.0, "parting_Al1–C2_Å": 2.7, "bonded": "Al to 3 Al and 1 Ni; C to 1 Al"}, "after": {"eV_against_the_top_on_the_structures_mesh": -0.27, "parting_Al1–C2_Å": 3.81, "bonded": "Al to 2 Al and 2 Ni; C to 1 Al"}}, "at_the_top": {"bonds_to_the_slab_Å": {"Al1–Ni(s)": [2.24], "Al1–Al(s)": [2.9, 3.04, 3.16], "C2–Al(s)": [2.1]}, "own_bonds_Å": {"C2–C5": 1.53, "Al1–N13": 1.93, "C9–N13": 1.45, "Al1–C14": 2.34, "N13–C14": 1.34, "C14–C15": 1.49, "Al1–N19": 1.93, "C14–N19": 1.34, "N19–C20": 1.45}, "bader_charge_e": 0.38, "bader_charges_e": {"Al1": 2.0, "C2": -0.61, "C5": 0.03, "C9": 0.36, "N13": -1.37, "C14": 0.97, "C15": 0.01, "N19": -1.36, "C20": 0.36}, "work_function_eV": {"clean": 4.89, "with_it": 3.24}, "d_band_centre_of_the_bonded_atoms_when_clean_eV": -1.53, "largest_move_of_a_slab_atom_Å": 0.45, "wavenumbers_cm-1": "108i 21 34 47 56 68 82 90 109 124 135 146 164 188 211 213 237 266 282 325 376 511 528 556 583 585 799 854 931 934 981 1006 1061 1086 1106 1125 1138 1154 1181 1249 1346 1350 1380 1390 1402 1413 1424 1430 1435 1439 1441 1443 1447 1493 1504 2771 2897 2899 2900 2905 2945 2947 2950 2961 2981 2998 3000 3015 3056", "structure_Å": "Al1 0.00 0.00 1.93; C2 -2.54 -0.65 2.55; H3 -3.01 -1.65 2.66; H4 -1.59 -0.81 3.11; C5 -3.36 0.42 3.27; H6 -4.40 0.43 2.88; H7 -2.96 1.43 3.10; H8 -3.41 0.25 4.36; C9 2.07 -1.62 3.75; H10 1.86 -2.06 4.74; H11 2.04 -2.43 3.01; H12 3.10 -1.22 3.75; N13 1.09 -0.62 3.39; C14 0.99 0.59 3.96; C15 1.86 1.09 5.07; H16 2.71 1.65 4.65; H17 2.26 0.26 5.67; H18 1.30 1.77 5.72; N19 0.07 1.33 3.33; C20 -0.21 2.71 3.64; H21 -0.64 2.82 4.65; H22 -0.94 3.10 2.92; H23 0.69 3.35 3.57; Al(s) 2.40 -0.60 -0.04; Al(s) -2.59 -0.56 0.45; Al(s) -1.01 1.81 -0.10; Ni(s) -0.12 -0.59 -0.23"}}, "run_times": ["a search for a fragment's poses with the learned potential PET-MAD (87 atoms): 644 s on 16 vCPUs (AMD EPYC).", "a search for a step's saddles with the learned potential PET-MAD (87 atoms): 913 s on 16 vCPUs (Intel Xeon).", "rev-vdW-DF2 search for a saddle and its ends in our DFT code, with the learned potential PET-MAD choosing the steps, 2 runs (87 atoms): 395 to 888 s each on 16 vCPUs (AMD EPYC).", "rev-vdW-DF2 relaxation of a slab in our DFT code (64 atoms): 23 s on 16 vCPUs (AMD EPYC).", "rev-vdW-DF2 single point on a slab in our DFT code, with a search for lower electronic states, 3 runs (64 to 87 atoms): 12 to 244 s each on 16 vCPUs (AMD EPYC, Intel Xeon).", "r²SCAN+rVV10 single point on a slab in our DFT code, with a search for lower electronic states, 2 runs (64 to 87 atoms): 68 to 137 s each on 16 vCPUs (AMD EPYC).", "optB88-vdW single point on a slab in our DFT code, with a search for lower electronic states, 2 runs (64 to 87 atoms): 25 to 31 s each on 16 vCPUs (AMD EPYC).", "RPBE single point on a slab in our DFT code, with a search for lower electronic states, 2 runs (64 to 87 atoms): 17 to 29 s each on 16 vCPUs (AMD EPYC).", "searches for saddles and their ends with a learned potential, and not DFT (87 atoms): 29 s on one shared H100.", "rev-vdW-DF2 force constants of an adsorbate by finite differences in our DFT code, 4 runs (87 atoms): 254 to 362 s each on 16 vCPUs (AMD EPYC)."]}